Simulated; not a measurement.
{"material": "amorphous SiO₂/largely crystalline HfO₂ with an oxide layer of 75% Dy and 25% Na", "family": "dipole layers between amorphous silica and largely crystalline hafnia", "design": {"dopant": "Na", "codopant": "Dy", "share": 75}, "added_cations_1e14_per_cm2": {"Dy": 5.44, "Na": 1.81}, "method": "Learned potentials made this structure. NEP89 quenched the two films, and PET-MAD relaxed them, and then, with every mass set to 25 u, melted the middle of the stack at 5000 K, held it at 3200 K for 4.5 ps, cooled it to 1400 K in 9 ps and then to 100 K, and relaxed it. r²SCAN in our DFT code at 500 eV (PAW, Γ point, dipole correction) then relaxed it for up to 12 steps, towards 0.12 eV/Å. Atoms tagged 0 stayed where the potentials put them, and those tagged 2 moved as one body. The undoped stacks' and crystalline oxides' values were calculated beforehand in our DFT code, with the same PAW files. A threshold shift is the vacuum step of a blank, which is the same stack with a layer of HfO₂, less this stack's. The learned potential is poor for open 4f shells, so it melted Y in place of Dy, and only the DFT relaxation tells the two apart. There Dy is trivalent, with its 4f electrons held in the core, so their levels are left out of the gap.", "check_against_measurements": "This method missed its check: for six elements, differences between mean shifts were 0.32 V off, where 0.25 was allowed and predicting no change gives 0.44. That supports a large change's direction, and not its size. The other quantities are unchecked. Measured with Dy alone, in other stacks: about −0.25 V from a 1 nm cap, of which an unknown share reached the interface (Van Elshocht et al., Journal of Vacuum Science and Technology B 27, 209, 2009). No measured shift was compared for Na.", "limits": "There is no silicon channel, gate metal or fixed charge, and the layer was put at the interface by hand. The potentials have no explicit long-range electrostatics. PET-MAD's energies favour large dipoles more than r²SCAN's do, so it probably exaggerates differences between layers. The slab's free faces can set its gap. The melt's height is fixed by an assumed volume for each oxide, which the added thickness mostly repeats.", "note": "This is one small glass. Its step scatters from glass to glass by 0.6 to 1.2 V, depending on the layer, so only the mean of many is a prediction. A state's shares are as our DFT code divides it among the atoms, and another division would give other shares.", "caution": "Some of these results are doubtful; see the notes after them.", "zero_of_the_shifts": "The blank only adds HfO₂ to HfO₂, which should shift nothing, yet its vacuum step lies 0.26 ± 0.05 V from that of the stack with no layer, for an unknown cause. So the zero of these shifts is unsure by about that much, and those from the blank were mostly more negative than the measured ones.", "threshold_shift_of_all_cells_V": {"mean": -0.84, "standard_error": 0.089, "cells": 127, "mean_from_the_stack_with_no_layer": -0.579}, "r2SCAN": {"vacuum_step_hafnia_less_silica_eV": -1.204, "slab_gap_eV": 3.837, "highest_filled_state_shares": {"Si": 0.01, "O": 0.93, "Hf": 0.01, "Dy": 0.06, "Na": 0.0}, "lowest_empty_state_shares": {"Si": 0.0, "O": 0.39, "Hf": 0.61, "Dy": 0.0, "Na": 0.0}, "threshold_shift_V": -0.401, "largest_force_left_eV_per_angstrom": 0.099, "dopants": {"Dy": {"effective_coordination_number": 4.99, "oxygen_bond_angstrom": 2.238, "share_of_its_oxygens_on_Si": 0.58, "share_of_its_oxygens_on_Hf": 0.54}, "Na": {"effective_coordination_number": 4.87, "oxygen_bond_angstrom": 2.385, "share_of_its_oxygens_on_Si": 0.8, "share_of_its_oxygens_on_Hf": 0.4}}, "Si_O_Si_bridges": 40, "oxygens_on_one_Si": 16, "O_O_bonds": 0}, "structure_from_the_learned_potentials": {"cell_angstrom": [10.5, 10.5, 29.0], "elements": "Si Si O O Si O O Si O Si Si Si O O O O Si Si O O O O Si O O O O O Si O Si O O O O O Si O Si O Si O O O O O O O O O Si O Si Si Si Si O Si O O O O O Si Si O O O O O O Si O Hf O Hf O O O O O O O O O Hf O Hf Hf O O O O O O Hf Hf O Hf Hf O O O O O O Hf Hf O Hf Hf Hf O O Hf O Hf O O Hf O Hf O O Hf Hf O Hf O O O O O O Hf O O O O Hf O Hf O O Dy O O O Na Dy O O O O Na Dy Dy O O Dy Dy O", "tags": "011000010001101000101101010110100101011010111000000101110001111011010101222121111121211212211212111121122221112122212222222212112221112211221111111111111111111111", "positions_angstrom": [[4.136, 7.156, 6.457], [6.305, 0.227, 14.865], [9.023, 5.367, 10.68], [8.192, 3.64, 8.775], [0.783, 10.255, 6.109], [3.46, 0.611, 9.141], [5.888, 6.121, 8.675], [1.217, 0.23, 14.658], [10.328, 5.417, 8.054], [1.398, 2.364, 6.602], [1.23, 7.497, 6.028], [6.02, 7.082, 11.698], [5.28, 0.383, 13.647], [1.045, 3.868, 6.178], [2.638, 2.784, 10.258], [9.166, 0.664, 8.974], [3.33, 0.616, 7.533], [4.938, 7.411, 9.072], [6.127, 3.754, 16.113], [4.761, 0.127, 6.994], [7.725, 9.356, 17.597], [6.048, 3.239, 13.461], [5.347, 4.935, 7.653], [3.124, 0.587, 11.805], [4.253, 4.158, 8.562], [5.712, 8.03, 12.904], [7.31, 9.97, 7.21], [1.39, 5.828, 13.044], [8.875, 6.997, 10.82], [4.71, 5.647, 6.338], [8.714, 3.847, 10.282], [0.608, 2.029, 7.983], [0.932, 1.259, 5.473], [1.021, 0.728, 10.218], [3.703, 7.352, 8.015], [3.128, 5.22, 10.987], [5.804, 9.42, 7.278], [4.963, 3.387, 11.096], [6.932, 3.177, 14.851], [8.168, 1.87, 6.828], [10.423, 1.607, 9.39], [9.794, 10.191, 6.705], [7.333, 9.487, 14.942], [7.578, 3.347, 11.328], [0.811, 9.501, 13.718], [0.265, 6.257, 5.584], [1.03, 7.616, 7.657], [5.348, 8.243, 6.21], [2.071, 10.156, 7.127], [5.714, 8.797, 8.782], [7.937, 3.423, 7.202], [9.993, 2.84, 10.346], [8.584, 0.428, 7.452], [2.609, 1.158, 10.406], [3.744, 3.974, 10.155], [1.99, 6.3, 11.562], [6.418, 3.913, 7.025], [10.377, 4.962, 6.491], [2.784, 7.264, 5.6], [4.752, 7.327, 10.653], [9.627, 7.575, 12.095], [1.099, 6.4, 10.154], [0.999, 1.702, 14.017], [0.256, 6.779, 8.822], [6.22, 3.917, 11.985], [7.334, 7.436, 10.831], [2.973, 2.084, 6.904], [9.494, 7.611, 9.411], [0.846, 8.879, 5.258], [8.401, 3.806, 14.783], [8.918, 4.305, 6.247], [7.706, 8.477, 16.178], [3.566, 0.281, 23.678], [10.185, 7.279, 22.215], [6.052, 2.03, 21.915], [8.716, 5.723, 19.648], [6.049, 5.528, 21.922], [7.467, 7.452, 19.607], [4.578, 5.546, 18.011], [7.106, 2.414, 18.572], [4.665, 3.815, 20.02], [10.262, 8.945, 18.17], [0.8, 9.027, 21.922], [9.924, 5.657, 18.041], [0.798, 5.53, 21.928], [0.808, 7.203, 17.851], [2.006, 5.352, 17.839], [2.272, 2.03, 23.307], [3.744, 9.306, 16.262], [8.814, 3.778, 23.683], [8.775, 2.034, 21.719], [6.573, 7.343, 16.523], [9.805, 1.998, 17.878], [3.528, 2.036, 21.723], [4.653, 7.217, 20.096], [10.185, 3.779, 22.212], [3.232, 2.03, 19.602], [4.767, 8.828, 18.093], [0.705, 3.793, 18.23], [8.699, 1.892, 19.607], [6.05, 9.028, 21.92], [2.17, 7.329, 19.447], [9.696, 3.795, 19.941], [3.526, 9.027, 21.726], [3.563, 3.779, 23.681], [8.772, 5.528, 21.726], [2.271, 5.528, 23.312], [3.342, 9.026, 19.603], [0.587, 3.884, 16.173], [8.748, 9.05, 19.523], [2.271, 9.028, 23.31], [0.779, 0.283, 18.174], [8.814, 0.282, 23.673], [8.812, 7.279, 23.685], [7.52, 9.027, 23.308], [9.944, 7.292, 20.119], [10.188, 0.279, 22.206], [6.373, 3.778, 23.733], [3.523, 5.528, 21.725], [7.522, 2.03, 23.303], [3.563, 7.278, 23.68], [4.938, 0.28, 22.208], [6.375, 0.281, 23.733], [1.123, 3.777, 23.739], [3.235, 5.502, 19.571], [7.52, 5.528, 23.31], [7.102, 5.204, 18.543], [5.67, 3.737, 18.064], [1.125, 0.28, 23.733], [1.122, 7.281, 23.742], [6.372, 7.28, 23.735], [3.711, 7.991, 14.929], [4.65, 0.252, 20.076], [10.068, 0.324, 19.962], [4.934, 3.779, 22.208], [8.774, 9.025, 21.725], [3.444, 3.706, 14.608], [2.256, 9.28, 17.632], [0.8, 2.031, 21.92], [4.935, 7.277, 22.209], [7.273, 1.557, 15.078], [5.91, 7.033, 18.386], [7.58, 0.185, 19.853], [2.167, 0.203, 19.735], [6.027, 0.385, 18.352], [1.163, 7.084, 15.934], [0.398, 0.295, 16.073], [4.512, 2.066, 18.062], [0.589, 9.247, 11.358], [9.879, 2.309, 15.493], [1.83, 2.064, 18.061], [5.358, 0.082, 16.197], [2.416, 7.831, 11.846], [6.169, 5.508, 12.106], [8.213, 5.548, 16.264], [2.16, 5.155, 15.242], [10.495, 7.566, 14.08], [2.853, 0.141, 14.923], [9.002, 7.666, 15.695], [3.848, 9.018, 12.944], [3.59, 1.956, 13.612], [2.067, 3.809, 19.854]]}, "structure_after_r2SCAN": {"cell_angstrom": [10.5, 10.5, 29.0], "elements": "Si Si O O Si O O Si O Si Si Si O O O O Si Si O O O O Si O O O O O Si O Si O O O O O Si O Si O Si O O O O O O O O O Si O Si Si Si Si O Si O O O O O Si Si O O O O O O Si O Hf O Hf O O O O O O O O O Hf O Hf Hf O O O O O O Hf Hf O Hf Hf O O O O O O Hf Hf O Hf Hf Hf O O Hf O Hf O O Hf O Hf O O Hf Hf O Hf O O O O O O Hf O O O O Hf O Hf O O Dy O O O Na Dy O O O O Na Dy Dy O O Dy Dy O", "tags": "011000010001101000101101010110100101011010111000000101110001111011010101222121111121211212211212111121122221112122212222222212112221112211221111111111111111111111", "positions_angstrom": [[4.136, 7.156, 6.457], [6.458, 0.208, 14.574], [9.048, 5.356, 10.67], [8.192, 3.64, 8.775], [0.783, 10.255, 6.109], [3.46, 0.611, 9.141], [5.888, 6.121, 8.675], [1.366, 0.313, 14.377], [10.328, 5.417, 8.054], [1.398, 2.364, 6.602], [1.23, 7.497, 6.028], [6.047, 7.053, 11.671], [5.447, 0.373, 13.351], [1.045, 3.868, 6.178], [2.592, 2.801, 10.215], [9.166, 0.664, 8.974], [3.33, 0.616, 7.533], [4.938, 7.411, 9.072], [6.318, 3.818, 15.874], [4.761, 0.127, 6.994], [7.83, 9.403, 17.288], [6.051, 3.167, 13.335], [5.347, 4.935, 7.653], [3.162, 0.603, 11.742], [4.253, 4.158, 8.562], [5.778, 7.983, 12.89], [7.31, 9.97, 7.21], [1.436, 5.817, 12.964], [8.877, 6.982, 10.79], [4.71, 5.647, 6.338], [8.736, 3.842, 10.267], [0.608, 2.029, 7.983], [0.932, 1.259, 5.473], [1.019, 0.719, 10.196], [3.703, 7.352, 8.015], [3.172, 5.239, 10.932], [5.804, 9.42, 7.278], [4.927, 3.329, 11.05], [7.065, 3.156, 14.631], [8.168, 1.87, 6.828], [10.422, 1.606, 9.384], [9.794, 10.191, 6.705], [7.521, 9.498, 14.629], [7.574, 3.32, 11.259], [0.915, 9.599, 13.449], [0.265, 6.257, 5.584], [1.03, 7.616, 7.657], [5.348, 8.243, 6.21], [2.071, 10.156, 7.127], [5.714, 8.797, 8.782], [7.937, 3.423, 7.202], [10.012, 2.838, 10.347], [8.584, 0.428, 7.452], [2.594, 1.177, 10.38], [3.723, 3.962, 10.123], [2.019, 6.299, 11.499], [6.418, 3.913, 7.025], [10.377, 4.962, 6.491], [2.784, 7.264, 5.6], [4.754, 7.373, 10.661], [9.635, 7.58, 12.039], [1.109, 6.362, 10.117], [1.179, 1.795, 13.762], [0.256, 6.779, 8.822], [6.208, 3.88, 11.886], [7.333, 7.39, 10.769], [2.973, 2.084, 6.904], [9.5, 7.616, 9.392], [0.846, 8.879, 5.258], [8.506, 3.803, 14.429], [8.918, 4.305, 6.247], [7.836, 8.501, 15.891], [3.653, 0.322, 23.356], [10.273, 7.32, 21.893], [6.139, 2.07, 21.593], [8.794, 5.76, 19.332], [6.137, 5.57, 21.6], [7.57, 7.498, 19.273], [4.652, 5.583, 17.68], [7.175, 2.462, 18.311], [4.757, 3.856, 19.705], [10.364, 9.012, 17.871], [0.888, 9.068, 21.6], [9.99, 5.679, 17.733], [0.885, 5.571, 21.606], [0.862, 7.239, 17.636], [2.077, 5.39, 17.581], [2.36, 2.071, 22.985], [3.837, 9.31, 15.992], [8.902, 3.819, 23.361], [8.862, 2.076, 21.397], [6.681, 7.385, 16.216], [9.892, 2.049, 17.56], [3.615, 2.077, 21.401], [4.757, 7.246, 19.778], [10.273, 3.82, 21.89], [3.325, 2.066, 19.285], [4.876, 8.857, 17.797], [0.782, 3.825, 17.962], [8.788, 1.935, 19.292], [6.138, 9.069, 21.598], [2.273, 7.378, 19.167], [9.788, 3.832, 19.639], [3.614, 9.068, 21.404], [3.651, 3.82, 23.359], [8.86, 5.569, 21.404], [2.359, 5.569, 22.99], [3.442, 9.083, 19.293], [0.685, 3.945, 15.91], [8.837, 9.102, 19.2], [2.359, 9.068, 22.988], [0.88, 0.333, 17.883], [8.902, 0.323, 23.351], [8.9, 7.32, 23.363], [7.608, 9.068, 22.986], [10.046, 7.324, 19.783], [10.276, 0.32, 21.884], [6.46, 3.819, 23.411], [3.61, 5.569, 21.403], [7.61, 2.071, 22.981], [3.65, 7.319, 23.358], [5.026, 0.321, 21.886], [6.463, 0.322, 23.411], [1.21, 3.818, 23.417], [3.329, 5.544, 19.264], [7.608, 5.569, 22.988], [7.165, 5.241, 18.274], [5.752, 3.772, 17.78], [1.213, 0.321, 23.411], [1.21, 7.322, 23.42], [6.46, 7.32, 23.413], [3.714, 8.004, 14.665], [4.75, 0.295, 19.747], [10.158, 0.377, 19.656], [5.022, 3.82, 21.886], [8.862, 9.066, 21.403], [3.584, 3.741, 14.5], [2.38, 9.37, 17.371], [0.888, 2.072, 21.598], [5.023, 7.318, 21.887], [7.39, 1.55, 14.88], [6.004, 7.058, 18.074], [7.674, 0.226, 19.537], [2.256, 0.258, 19.458], [6.129, 0.429, 18.028], [1.329, 7.178, 15.756], [0.543, 0.364, 15.787], [4.598, 2.098, 17.727], [0.559, 9.219, 11.183], [10.028, 2.374, 15.182], [1.924, 2.115, 17.762], [5.484, 0.033, 15.88], [2.395, 7.842, 11.753], [6.135, 5.466, 12.016], [8.274, 5.563, 15.92], [2.302, 5.214, 15.097], [10.686, 7.647, 13.927], [2.995, 0.177, 14.666], [9.151, 7.679, 15.492], [3.927, 9.038, 12.721], [3.791, 2.011, 13.46], [2.161, 3.844, 19.567]]}, "notes_on_the_results": {"known_limit": "Where our DFT code holds a lanthanide's 4f shell in the core, it uses pslibrary's PAW files with an added f projector. That projector was set by agreement with VASP, so a repeat in VASP isn't wholly independent. "}, "run_times": ["melt and quench of 2 cells with the learned potential PET-MAD, 64 runs (162 atoms): 2,286 to 7,151 s each on 4 vCPUs (AMD EPYC, Intel Xeon).", "r²SCAN relaxation in our DFT code, 127 runs (162 atoms): 120 to 1,140 s each on 16 vCPUs (AMD EPYC, Intel Xeon).", "HSE06 single point in our DFT code, 4 runs (162 atoms): 818 to 1,476 s each on 16 vCPUs (Intel Xeon)."]}